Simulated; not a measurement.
{"material": "amorphous Y₀.₆Ti₀.₄O₁.₇ on GaN", "family": "amorphous insulators on GaN and silicon carbide", "design": {"channel": "GaN", "host": "Y", "guest": "Ti", "share": 0.4, "nitrogen": 0}, "what": "one periodic stack of amorphous Y₀.₆Ti₀.₄O₁.₇ and GaN(0001), with two interfaces", "formula": "Ga120Ti16Y24H18N120O77", "method": "Quenched from the melt with the learned potential PET-MAD, and partly relaxed in r²SCAN with the channel's inner planes held. The barriers use this stack's line-up, HSE06 edges for the channel, and dielectric-dependent PBE0 edges for the vibrating glass. The channel is two mirrored halves, whose backs are capped with hydrogen and face each other across a gap.", "check_against_measurements": {"summary": "Barriers for holes were compared with 18 photoemission values from three groups, mostly of simple oxides on GaN. A change of insulator within one group's values was 0.63 eV off, against 1.03 eV for predicting no change, but among the metal oxides alone it was hardly better than predicting no change. Barriers for electrons failed the same check (1.6 eV off, no better than no change), and oxynitrides, the interface's own dipole and the other properties are unchecked.", "properties": {"barrier for holes": {"bar": "missed, with an error in a change of 0.63 eV, where 0.5 was allowed and predicting no change gives 1.03", "least_change_taken_as_resolved": "0.65 eV"}}, "failed": {"barrier for electrons": "an error in a change of 1.63 eV, against a bar of 0.50 and 1.60 for predicting no change"}}, "known_limit": "Against 12 measured cases on GaN and SiC, ten of this method's conduction edges were within about 0.8 eV, as often high as low. MgO's was about 3 eV too low, and that of an oxide of Al and Ti 1.5 eV too high. So a change in the barrier for electrons between insulators was no better than predicting none.", "caveats": ["By our own rule, a cell is partly crystallised if its cations' strongest Bragg peak is over half a perfect crystal's. Glassy ones have 0.15 to 0.4 of it, and some lie between.", "The hybrid's gaps of these glasses can miss those of real films by about 2 eV either way. Silica's is 9.9 eV against a measured 8.9 (Afanas'ev and Stesmans, 2000), and MgO's barriers on GaN are 2.3 eV for holes and 0.1 for electrons, against a measured 1.2 and 2.8 (Supardan and colleagues, 2019)."], "quench_ps": 13.8, "partly_crystallised": false, "strongest_bragg_peak_of_the_cations": 0.232, "barriers_ev": {"electrons": 1.329, "holes": 0.987}, "r2scan_gap_at_one_k_point_ev": 2.362, "largest_force_left_ev_angstrom": 0.135, "structure_from_learned_potential": {"lattice_angstrom": [[9.567, 5.524, 0.0], [-9.567, 5.524, 0.0], [0.0, 0.0, 45.836]], "sites_fractional": [["Ga", 0.0014, 0.5029, 0.6133], ["Ga", 0.1668, 0.8331, 0.6115], ["Ga", 0.9991, 0.9992, 0.6116], ["Ga", 0.1606, 0.3307, 0.6118], ["Ga", 0.3299, 0.6684, 0.6115], ["Ga", 0.3301, 0.1638, 0.6108], ["Ga", 0.4985, 0.5008, 0.6122], ["Ga", 0.6684, 0.8336, 0.6113], ["Ga", 0.4992, 0.0027, 0.6131], ["Ga", 0.6674, 0.3339, 0.6135], ["Ga", 0.8348, 0.6701, 0.6088], ["Ga", 0.8338, 0.1661, 0.6155], ["N", 0.1649, 0.6668, 0.5975], ["N", 0.3332, 0.9991, 0.5975], ["N", 0.1649, 0.1662, 0.5979], ["N", 0.3303, 0.5002, 0.5985], ["N", 0.5005, 0.8347, 0.5991], ["N", 0.4997, 0.3327, 0.5988], ["N", 0.6641, 0.6659, 0.5974], ["N", 0.8327, 0.0016, 0.5982], ["N", 0.6679, 0.1676, 0.5996], ["N", 0.8329, 0.4997, 0.5985], ["N", 0.0038, 0.8364, 0.597], ["N", 0.995, 0.3339, 0.5988], ["Ga", 0.166, 0.6663, 0.5553], ["Ga", 0.3336, 0.9996, 0.5553], ["Ga", 0.1664, 0.1666, 0.5554], ["Ga", 0.3328, 0.4999, 0.5557], ["Ga", 0.5001, 0.8338, 0.5559], ["Ga", 0.5006, 0.3334, 0.5559], ["Ga", 0.6657, 0.6665, 0.555], ["Ga", 0.8333, 0.001, 0.5557], ["Ga", 0.6674, 0.1668, 0.5565], ["Ga", 0.8334, 0.499, 0.5557], ["Ga", 0.0014, 0.8345, 0.5548], ["Ga", 0.9986, 0.3331, 0.5561], ["N", 0.0, 0.5, 0.5415], ["N", 0.1667, 0.8333, 0.5415], ["N", 0.0, 0.0, 0.5415], ["N", 0.1667, 0.3333, 0.5415], ["N", 0.3333, 0.6667, 0.5415], ["N", 0.3333, 0.1667, 0.5415], ["N", 0.5, 0.5, 0.5415], ["N", 0.6667, 0.8333, 0.5415], ["N", 0.5, 0.0, 0.5415], ["N", 0.6667, 0.3333, 0.5415], ["N", 0.8333, 0.6667, 0.5415], ["N", 0.8333, 0.1667, 0.5415], ["Ga", 0.0, 0.5, 0.4988], ["Ga", 0.1667, 0.8333, 0.4988], ["Ga", 0.0, 0.0, 0.4988], ["Ga", 0.1667, 0.3333, 0.4988], ["Ga", 0.3333, 0.6667, 0.4988], ["Ga", 0.3333, 0.1667, 0.4988], ["Ga", 0.5, 0.5, 0.4988], ["Ga", 0.6667, 0.8333, 0.4988], ["Ga", 0.5, 0.0, 0.4988], ["Ga", 0.6667, 0.3333, 0.4988], ["Ga", 0.8333, 0.6667, 0.4988], ["Ga", 0.8333, 0.1667, 0.4988], ["N", 0.1667, 0.6667, 0.4848], ["N", 0.3333, 1.0, 0.4848], ["N", 0.1667, 0.1667, 0.4848], ["N", 0.3333, 0.5, 0.4848], ["N", 0.5, 0.8333, 0.4848], ["N", 0.5, 0.3333, 0.4848], ["N", 0.6667, 0.6667, 0.4848], ["N", 0.8333, 1.0, 0.4848], ["N", 0.6667, 0.1667, 0.4848], ["N", 0.8333, 0.5, 0.4848], ["N", 0.0, 0.8333, 0.4848], ["N", 1.0, 0.3333, 0.4848], ["Ga", 0.1667, 0.6667, 0.4421], ["Ga", 0.3333, 1.0, 0.4421], ["Ga", 0.1667, 0.1667, 0.4421], ["Ga", 0.3333, 0.5, 0.4421], ["Ga", 0.5, 0.8333, 0.4421], ["Ga", 0.5, 0.3333, 0.4421], ["Ga", 0.6667, 0.6667, 0.4421], ["Ga", 0.8333, 1.0, 0.4421], ["Ga", 0.6667, 0.1667, 0.4421], ["Ga", 0.8333, 0.5, 0.4421], ["Ga", 0.0, 0.8333, 0.4421], ["Ga", 1.0, 0.3333, 0.4421], ["N", 0.0, 0.5, 0.4282], ["N", 0.1667, 0.8333, 0.4282], ["N", 0.0, 0.0, 0.4282], ["N", 0.1667, 0.3333, 0.4282], ["N", 0.3333, 0.6667, 0.4282], ["N", 0.3333, 0.1667, 0.4282], ["N", 0.5, 0.5, 0.4282], ["N", 0.6667, 0.8333, 0.4282], ["N", 0.5, 0.0, 0.4282], ["N", 0.6667, 0.3333, 0.4282], ["N", 0.8333, 0.6667, 0.4282], ["N", 0.8333, 0.1667, 0.4282], ["Ga", 0.0, 0.5, 0.3855], ["Ga", 0.1667, 0.8333, 0.3855], ["Ga", 0.0, 0.0, 0.3855], ["Ga", 0.1667, 0.3333, 0.3855], ["Ga", 0.3333, 0.6667, 0.3855], ["Ga", 0.3333, 0.1667, 0.3855], ["Ga", 0.5, 0.5, 0.3855], ["Ga", 0.6667, 0.8333, 0.3855], ["Ga", 0.5, 0.0, 0.3855], ["Ga", 0.6667, 0.3333, 0.3855], ["Ga", 0.8333, 0.6667, 0.3855], ["Ga", 0.8333, 0.1667, 0.3855], ["N", 0.1667, 0.6667, 0.3715], ["N", 0.3333, 1.0, 0.3715], ["N", 0.1667, 0.1667, 0.3715], ["N", 0.3333, 0.5, 0.3715], ["N", 0.5, 0.8333, 0.3715], ["N", 0.5, 0.3333, 0.3715], ["N", 0.6667, 0.6667, 0.3715], ["N", 0.8333, 1.0, 0.3715], ["N", 0.6667, 0.1667, 0.3715], ["N", 0.8333, 0.5, 0.3715], ["N", 0.0, 0.8333, 0.3715], ["N", 1.0, 0.3333, 0.3715], ["H", 0.3333, 1.0, 0.3493], ["H", 0.1667, 0.1667, 0.3493], ["H", 0.3333, 0.5, 0.3493], ["H", 0.5, 0.8333, 0.3493], ["H", 0.6667, 0.6667, 0.3493], ["H", 0.6667, 0.1667, 0.3493], ["H", 0.8333, 0.5, 0.3493], ["H", 0.0, 0.8333, 0.3493], ["H", 1.0, 0.3333, 0.3493], ["Ga", 0.0017, 0.4993, 0.999], ["Ga", 0.1718, 0.8358, 0.9975], ["Ga", 0.0082, 0.009, 0.9996], ["Ga", 0.1709, 0.3391, 0.0023], ["Ga", 0.3342, 0.664, 0.9999], ["Ga", 0.3418, 0.167, 0.9985], ["Ga", 0.5021, 0.4984, 0.0014], ["Ga", 0.6796, 0.8323, 0.0], ["Ga", 0.5054, 0.0002, 1.0], ["Ga", 0.6697, 0.3314, 0.0023], ["Ga", 0.8302, 0.6566, 0.0028], ["Ga", 0.835, 0.1642, 0.0002], ["N", 0.1686, 0.6682, 0.0129], ["N", 0.3365, 0.9976, 0.0137], ["N", 0.1761, 0.1714, 0.0134], ["N", 0.3377, 0.5027, 0.0155], ["N", 0.5065, 0.8316, 0.0124], ["N", 0.5037, 0.3325, 0.0143], ["N", 0.6678, 0.6632, 0.0153], ["N", 0.8398, 0.0016, 0.0146], ["N", 0.6693, 0.1642, 0.0148], ["N", 0.8369, 0.4958, 0.0157], ["N", 0.0014, 0.8335, 0.0116], ["N", 0.9995, 0.333, 0.0142], ["Ga", 0.1668, 0.6672, 0.0559], ["Ga", 0.3337, 0.9995, 0.0562], ["Ga", 0.1685, 0.1673, 0.0564], ["Ga", 0.3341, 0.5009, 0.0573], ["Ga", 0.5009, 0.833, 0.0559], ["Ga", 0.5, 0.3328, 0.0568], ["Ga", 0.6663, 0.6663, 0.0573], ["Ga", 0.8342, 0.0003, 0.0568], ["Ga", 0.667, 0.1659, 0.057], ["Ga", 0.8342, 0.4991, 0.0575], ["Ga", 0.0011, 0.8339, 0.0558], ["Ga", 0.9993, 0.3335, 0.0567], ["N", 0.0, 0.5, 0.0706], ["N", 0.1667, 0.8333, 0.0706], ["N", 0.0, 0.0, 0.0706], ["N", 0.1667, 0.3333, 0.0706], ["N", 0.3333, 0.6667, 0.0706], ["N", 0.3333, 0.1667, 0.0706], ["N", 0.5, 0.5, 0.0706], ["N", 0.6667, 0.8333, 0.0706], ["N", 0.5, 0.0, 0.0706], ["N", 0.6667, 0.3333, 0.0706], ["N", 0.8333, 0.6667, 0.0706], ["N", 0.8333, 0.1667, 0.0706], ["Ga", 0.0, 0.5, 0.1133], ["Ga", 0.1667, 0.8333, 0.1133], ["Ga", 0.0, 0.0, 0.1133], ["Ga", 0.1667, 0.3333, 0.1133], ["Ga", 0.3333, 0.6667, 0.1133], ["Ga", 0.3333, 0.1667, 0.1133], ["Ga", 0.5, 0.5, 0.1133], ["Ga", 0.6667, 0.8333, 0.1133], ["Ga", 0.5, 0.0, 0.1133], ["Ga", 0.6667, 0.3333, 0.1133], ["Ga", 0.8333, 0.6667, 0.1133], ["Ga", 0.8333, 0.1667, 0.1133], ["N", 0.1667, 0.6667, 0.1273], ["N", 0.3333, 1.0, 0.1273], ["N", 0.1667, 0.1667, 0.1273], ["N", 0.3333, 0.5, 0.1273], ["N", 0.5, 0.8333, 0.1273], ["N", 0.5, 0.3333, 0.1273], ["N", 0.6667, 0.6667, 0.1273], ["N", 0.8333, 1.0, 0.1273], ["N", 0.6667, 0.1667, 0.1273], ["N", 0.8333, 0.5, 0.1273], ["N", 0.0, 0.8333, 0.1273], ["N", 1.0, 0.3333, 0.1273], ["Ga", 0.1667, 0.6667, 0.17], ["Ga", 0.3333, 1.0, 0.17], ["Ga", 0.1667, 0.1667, 0.17], ["Ga", 0.3333, 0.5, 0.17], ["Ga", 0.5, 0.8333, 0.17], ["Ga", 0.5, 0.3333, 0.17], ["Ga", 0.6667, 0.6667, 0.17], ["Ga", 0.8333, 1.0, 0.17], ["Ga", 0.6667, 0.1667, 0.17], ["Ga", 0.8333, 0.5, 0.17], ["Ga", 0.0, 0.8333, 0.17], ["Ga", 1.0, 0.3333, 0.17], ["N", 0.0, 0.5, 0.184], ["N", 0.1667, 0.8333, 0.184], ["N", 0.0, 0.0, 0.184], ["N", 0.1667, 0.3333, 0.184], ["N", 0.3333, 0.6667, 0.184], ["N", 0.3333, 0.1667, 0.184], ["N", 0.5, 0.5, 0.184], ["N", 0.6667, 0.8333, 0.184], ["N", 0.5, 0.0, 0.184], ["N", 0.6667, 0.3333, 0.184], ["N", 0.8333, 0.6667, 0.184], ["N", 0.8333, 0.1667, 0.184], ["Ga", 0.0, 0.5, 0.2267], ["Ga", 0.1667, 0.8333, 0.2267], ["Ga", 0.0, 0.0, 0.2267], ["Ga", 0.1667, 0.3333, 0.2267], ["Ga", 0.3333, 0.6667, 0.2267], ["Ga", 0.3333, 0.1667, 0.2267], ["Ga", 0.5, 0.5, 0.2267], ["Ga", 0.6667, 0.8333, 0.2267], ["Ga", 0.5, 0.0, 0.2267], ["Ga", 0.6667, 0.3333, 0.2267], ["Ga", 0.8333, 0.6667, 0.2267], ["Ga", 0.8333, 0.1667, 0.2267], ["N", 0.1667, 0.6667, 0.2406], ["N", 0.3333, 1.0, 0.2406], ["N", 0.1667, 0.1667, 0.2406], ["N", 0.3333, 0.5, 0.2406], ["N", 0.5, 0.8333, 0.2406], ["N", 0.5, 0.3333, 0.2406], ["N", 0.6667, 0.6667, 0.2406], ["N", 0.8333, 1.0, 0.2406], ["N", 0.6667, 0.1667, 0.2406], ["N", 0.8333, 0.5, 0.2406], ["N", 0.0, 0.8333, 0.2406], ["N", 1.0, 0.3333, 0.2406], ["H", 0.3333, 1.0, 0.2629], ["H", 0.1667, 0.1667, 0.2629], ["H", 0.3333, 0.5, 0.2629], ["H", 0.5, 0.8333, 0.2629], ["H", 0.6667, 0.6667, 0.2629], ["H", 0.6667, 0.1667, 0.2629], ["H", 0.8333, 0.5, 0.2629], ["H", 0.0, 0.8333, 0.2629], ["H", 1.0, 0.3333, 0.2629], ["O", 0.483, 0.4908, 0.6521], ["O", 0.4725, 0.1395, 0.6978], ["O", 0.3545, 0.9122, 0.8361], ["Ti", 0.0829, 0.1509, 0.7739], ["O", 0.5853, 0.3592, 0.7989], ["Y", 0.5914, 0.7798, 0.8106], ["O", 0.8391, 0.3259, 0.9175], ["O", 0.4394, 0.4574, 0.8645], ["Ti", 0.6943, 0.1876, 0.9397], ["O", 0.3872, 0.7508, 0.7893], ["O", 0.6926, 0.3257, 0.9618], ["O", 0.993, 0.5193, 0.959], ["Ti", 0.8287, 0.4968, 0.9371], ["O", 0.1683, 0.3754, 0.963], ["Ti", 0.8273, 0.8277, 0.6707], ["O", 0.146, 0.7416, 0.7582], ["Ti", 0.808, 0.1146, 0.822], ["O", 0.4405, 0.6157, 0.9115], ["Y", 0.0631, 0.5058, 0.8449], ["O", 0.8955, 0.4401, 0.7732], ["Y", 0.9928, 0.8379, 0.7294], ["O", 0.2619, 0.5212, 0.8334], ["O", 0.8229, 0.8205, 0.8977], ["O", 0.6739, 0.3447, 0.6547], ["O", 0.2998, 0.061, 0.9033], ["O", 0.3317, 0.6519, 0.9591], ["O", 0.9547, 0.1112, 0.8918], ["Y", 0.306, 0.4914, 0.6747], ["O", 0.3231, 0.1407, 0.6514], ["O", 0.7118, 0.8231, 0.9607], ["O", 0.664, 0.9662, 0.9021], ["O", 0.4635, 0.6633, 0.7074], ["O", 0.188, 0.8364, 0.6522], ["Y", 0.3769, 0.034, 0.7392], ["Ti", 0.5513, 0.4543, 0.8289], ["Ti", 0.2745, 0.817, 0.8032], ["O", 0.1614, 0.4989, 0.7734], ["O", 0.7755, 0.6832, 0.7016], ["O", 0.8503, 0.6519, 0.7617], ["Ti", 0.3702, 0.5811, 0.8711], ["O", 0.5945, 0.9804, 0.7142], ["Y", 0.5085, 0.8404, 0.6782], ["O", 0.479, 0.5465, 0.8063], ["O", 0.3237, 0.1914, 0.755], ["O", 0.4921, 0.0044, 0.6535], ["Y", 0.7218, 0.0296, 0.7524], ["Y", 0.0118, 0.1554, 0.6839], ["O", 0.8471, 0.697, 0.6483], ["Ti", 0.9867, 0.6273, 0.7785], ["Y", 0.6139, 0.6454, 0.7348], ["Y", 0.699, 0.1801, 0.6877], ["O", 0.829, 0.1539, 0.9595], ["O", 0.0835, 0.681, 0.8147], ["Ti", 0.1577, 0.6799, 0.6793], ["Ti", 0.8035, 0.9619, 0.8814], ["O", 0.5632, 0.1499, 0.9093], ["O", 0.5941, 0.1606, 0.7601], ["Ti", 0.3495, 0.01, 0.9354], ["Y", 0.1638, 0.6641, 0.9275], ["O", 0.1225, 0.2581, 0.7408], ["Ti", 0.3114, 0.9979, 0.6749], ["Y", 0.9969, 0.3815, 0.7377], ["O", 0.0202, 0.0307, 0.9591], ["Y", 0.8015, 0.6279, 0.877], ["Y", 0.838, 0.5383, 0.6789], ["Y", 0.3118, 0.6674, 0.7418], ["O", 0.334, 0.9817, 0.7853], ["O", 0.8047, 0.6168, 0.963], ["O", 0.536, 0.4171, 0.7251], ["O", 0.6769, 0.8272, 0.653], ["O", 0.8348, 0.1574, 0.6556], ["O", 0.491, 0.7555, 0.8582], ["O", 0.1404, 0.3198, 0.6513], ["O", 0.3148, 0.8236, 0.7014], ["O", 0.9781, 0.9837, 0.6517], ["Ti", 0.2847, 0.4692, 0.7959], ["O", 0.5294, 0.0105, 0.9592], ["O", 0.6488, 0.0177, 0.799], ["O", 0.2, 0.9837, 0.7056], ["O", 0.3627, 0.8509, 0.9157], ["O", 0.6839, 0.4549, 0.9077], ["O", 0.1953, 0.5672, 0.886], ["O", 0.8968, 0.9426, 0.7042], ["O", 0.0393, 0.9779, 0.7669], ["O", 0.6632, 0.8133, 0.7649], ["O", 0.9069, 0.284, 0.8404], ["O", 0.543, 0.2946, 0.854], ["Y", 0.5219, 0.1341, 0.8095], ["O", 0.0298, 0.6863, 0.7016], ["Y", 0.4414, 0.2953, 0.8967], ["Y", 0.4755, 0.949, 0.8752], ["O", 0.797, 0.3826, 0.7136], ["O", 0.8714, 0.1831, 0.7169], ["O", 0.6474, 0.1071, 0.8475], ["O", 0.7933, 0.9569, 0.8399], ["O", 0.3824, 0.5058, 0.755], ["Y", 0.9047, 0.8214, 0.941], ["Ti", 0.3325, 0.3337, 0.7366], ["Ti", 0.3404, 0.4774, 0.9409], ["O", 0.2869, 0.3054, 0.6976], ["O", 0.9148, 0.1446, 0.7859], ["O", 0.7035, 0.6178, 0.8356], ["O", 0.1853, 0.8538, 0.9563], ["O", 0.3187, 0.6732, 0.6524], ["O", 0.9552, 0.6609, 0.9159], ["Y", 0.536, 0.8172, 0.937], ["O", 0.2134, 0.2833, 0.8], ["O", 0.8861, 0.5092, 0.8619], ["Y", 0.6831, 0.3831, 0.7549], ["O", 0.0151, 0.5415, 0.6534], ["Y", 0.7376, 0.2973, 0.8733], ["Y", 0.4821, 0.3238, 0.6778], ["Y", 0.0328, 0.2051, 0.9338], ["O", 0.4738, 0.4766, 0.9617], ["O", 0.162, 0.5308, 0.7061], ["O", 0.2682, 0.3276, 0.9164], ["O", 0.3698, 0.1499, 0.9597]]}, "structure_after_r2scan": {"lattice_angstrom": [[9.567, 5.524, 0.0], [-9.567, 5.524, 0.0], [0.0, 0.0, 45.836]], "sites_fractional": [["Ga", 0.0003, 0.503, 0.6135], ["Ga", 0.1666, 0.8326, 0.6114], ["Ga", 0.9988, 0.9996, 0.6117], ["Ga", 0.1602, 0.331, 0.612], ["Ga", 0.3292, 0.6674, 0.6118], ["Ga", 0.3292, 0.1637, 0.6102], ["Ga", 0.4972, 0.5009, 0.612], ["Ga", 0.6678, 0.8339, 0.6116], ["Ga", 0.4986, 0.002, 0.6129], ["Ga", 0.6673, 0.3344, 0.6134], ["Ga", 0.8341, 0.6704, 0.609], ["Ga", 0.8337, 0.1663, 0.6153], ["N", 0.1646, 0.6665, 0.5976], ["N", 0.3327, 0.9988, 0.5974], ["N", 0.1641, 0.1664, 0.5978], ["N", 0.3293, 0.5, 0.5983], ["N", 0.4998, 0.834, 0.5991], ["N", 0.4993, 0.333, 0.5988], ["N", 0.6636, 0.6665, 0.5974], ["N", 0.8323, 0.0012, 0.5982], ["N", 0.6674, 0.1677, 0.5995], ["N", 0.8327, 0.5005, 0.5985], ["N", 0.0035, 0.8366, 0.5972], ["N", 0.9948, 0.3344, 0.5988], ["Ga", 0.166, 0.6662, 0.5554], ["Ga", 0.3336, 0.9995, 0.5552], ["Ga", 0.1661, 0.1667, 0.5554], ["Ga", 0.3325, 0.4999, 0.5558], ["Ga", 0.5, 0.8336, 0.556], ["Ga", 0.5006, 0.3335, 0.5559], ["Ga", 0.6657, 0.6667, 0.5551], ["Ga", 0.8333, 0.001, 0.5558], ["Ga", 0.6674, 0.1669, 0.5565], ["Ga", 0.8335, 0.4993, 0.5558], ["Ga", 0.0014, 0.8346, 0.555], ["Ga", 0.9986, 0.3333, 0.5563], ["N", 0.0, 0.5, 0.5415], ["N", 0.1667, 0.8333, 0.5415], ["N", 0.0, 0.0, 0.5415], ["N", 0.1667, 0.3333, 0.5415], ["N", 0.3333, 0.6667, 0.5415], ["N", 0.3333, 0.1667, 0.5415], ["N", 0.5, 0.5, 0.5415], ["N", 0.6667, 0.8333, 0.5415], ["N", 0.5, 0.0, 0.5415], ["N", 0.6667, 0.3333, 0.5415], ["N", 0.8333, 0.6667, 0.5415], ["N", 0.8333, 0.1667, 0.5415], ["Ga", 0.0, 0.5, 0.4988], ["Ga", 0.1667, 0.8333, 0.4988], ["Ga", 0.0, 0.0, 0.4988], ["Ga", 0.1667, 0.3333, 0.4988], ["Ga", 0.3333, 0.6667, 0.4988], ["Ga", 0.3333, 0.1667, 0.4988], ["Ga", 0.5, 0.5, 0.4988], ["Ga", 0.6667, 0.8333, 0.4988], ["Ga", 0.5, 0.0, 0.4988], ["Ga", 0.6667, 0.3333, 0.4988], ["Ga", 0.8333, 0.6667, 0.4988], ["Ga", 0.8333, 0.1667, 0.4988], ["N", 0.1667, 0.6667, 0.4848], ["N", 0.3333, 1.0, 0.4848], ["N", 0.1667, 0.1667, 0.4848], ["N", 0.3333, 0.5, 0.4848], ["N", 0.5, 0.8333, 0.4848], ["N", 0.5, 0.3333, 0.4848], ["N", 0.6667, 0.6667, 0.4848], ["N", 0.8333, 1.0, 0.4848], ["N", 0.6667, 0.1667, 0.4848], ["N", 0.8333, 0.5, 0.4848], ["N", 0.0, 0.8333, 0.4848], ["N", 1.0, 0.3333, 0.4848], ["Ga", 0.1667, 0.6667, 0.4421], ["Ga", 0.3333, 1.0, 0.4421], ["Ga", 0.1667, 0.1667, 0.4421], ["Ga", 0.3333, 0.5, 0.4421], ["Ga", 0.5, 0.8333, 0.4421], ["Ga", 0.5, 0.3333, 0.4421], ["Ga", 0.6667, 0.6667, 0.4421], ["Ga", 0.8333, 1.0, 0.4421], ["Ga", 0.6667, 0.1667, 0.4421], ["Ga", 0.8333, 0.5, 0.4421], ["Ga", 0.0, 0.8333, 0.4421], ["Ga", 1.0, 0.3333, 0.4421], ["N", 0.0, 0.5, 0.4282], ["N", 0.1667, 0.8333, 0.4282], ["N", 0.0, 0.0, 0.4282], ["N", 0.1667, 0.3333, 0.4282], ["N", 0.3333, 0.6667, 0.4282], ["N", 0.3333, 0.1667, 0.4282], ["N", 0.5, 0.5, 0.4282], ["N", 0.6667, 0.8333, 0.4282], ["N", 0.5, 0.0, 0.4282], ["N", 0.6667, 0.3333, 0.4282], ["N", 0.8333, 0.6667, 0.4282], ["N", 0.8333, 0.1667, 0.4282], ["Ga", 0.0, 0.5, 0.3855], ["Ga", 0.1667, 0.8333, 0.3855], ["Ga", 0.0, 0.0, 0.3855], ["Ga", 0.1667, 0.3333, 0.3855], ["Ga", 0.3333, 0.6667, 0.3855], ["Ga", 0.3333, 0.1667, 0.3855], ["Ga", 0.5, 0.5, 0.3855], ["Ga", 0.6667, 0.8333, 0.3855], ["Ga", 0.5, 0.0, 0.3855], ["Ga", 0.6667, 0.3333, 0.3855], ["Ga", 0.8333, 0.6667, 0.3855], ["Ga", 0.8333, 0.1667, 0.3855], ["N", 0.1667, 0.6667, 0.3715], ["N", 0.3333, 1.0, 0.3715], ["N", 0.1667, 0.1667, 0.3715], ["N", 0.3333, 0.5, 0.3715], ["N", 0.5, 0.8333, 0.3715], ["N", 0.5, 0.3333, 0.3715], ["N", 0.6667, 0.6667, 0.3715], ["N", 0.8333, 1.0, 0.3715], ["N", 0.6667, 0.1667, 0.3715], ["N", 0.8333, 0.5, 0.3715], ["N", 0.0, 0.8333, 0.3715], ["N", 1.0, 0.3333, 0.3715], ["H", 0.3333, 1.0, 0.3493], ["H", 0.1667, 0.1667, 0.3493], ["H", 0.3333, 0.5, 0.3493], ["H", 0.5, 0.8333, 0.3493], ["H", 0.6667, 0.6667, 0.3493], ["H", 0.6667, 0.1667, 0.3493], ["H", 0.8333, 0.5, 0.3493], ["H", 0.0, 0.8333, 0.3493], ["H", 1.0, 0.3333, 0.3493], ["Ga", 0.9999, 0.5, 0.9986], ["Ga", 0.1702, 0.8364, 0.9972], ["Ga", 0.0061, 0.008, 0.9996], ["Ga", 0.1686, 0.3393, 0.0022], ["Ga", 0.3317, 0.6642, 0.9999], ["Ga", 0.3401, 0.1674, 0.9982], ["Ga", 0.5003, 0.4988, 0.0008], ["Ga", 0.6763, 0.8322, 0.9996], ["Ga", 0.5032, 0.0005, 0.9998], ["Ga", 0.6683, 0.3322, 0.0024], ["Ga", 0.8286, 0.6567, 0.0027], ["Ga", 0.8331, 0.1645, 0.9998], ["N", 0.1667, 0.6685, 0.0129], ["N", 0.3351, 0.9986, 0.0136], ["N", 0.1742, 0.1714, 0.0132], ["N", 0.3362, 0.5029, 0.0153], ["N", 0.5043, 0.832, 0.0123], ["N", 0.502, 0.3332, 0.0141], ["N", 0.6659, 0.6636, 0.0151], ["N", 0.8376, 0.0016, 0.0142], ["N", 0.6678, 0.1647, 0.0146], ["N", 0.8356, 0.4962, 0.0156], ["N", 0.0, 0.8335, 0.0118], ["N", 0.9975, 0.3333, 0.0141], ["Ga", 0.1664, 0.6671, 0.0558], ["Ga", 0.3334, 0.9996, 0.0561], ["Ga", 0.1682, 0.1673, 0.0563], ["Ga", 0.334, 0.5009, 0.0572], ["Ga", 0.5007, 0.8331, 0.0558], ["Ga", 0.4997, 0.333, 0.0567], ["Ga", 0.6659, 0.6663, 0.0571], ["Ga", 0.8339, 0.0004, 0.0566], ["Ga", 0.6669, 0.1659, 0.0569], ["Ga", 0.8342, 0.4993, 0.0574], ["Ga", 0.0008, 0.8339, 0.0558], ["Ga", 0.9989, 0.3335, 0.0565], ["N", 0.0, 0.5, 0.0706], ["N", 0.1667, 0.8333, 0.0706], ["N", 0.0, 0.0, 0.0706], ["N", 0.1667, 0.3333, 0.0706], ["N", 0.3333, 0.6667, 0.0706], ["N", 0.3333, 0.1667, 0.0706], ["N", 0.5, 0.5, 0.0706], ["N", 0.6667, 0.8333, 0.0706], ["N", 0.5, 0.0, 0.0706], ["N", 0.6667, 0.3333, 0.0706], ["N", 0.8333, 0.6667, 0.0706], ["N", 0.8333, 0.1667, 0.0706], ["Ga", 0.0, 0.5, 0.1133], ["Ga", 0.1667, 0.8333, 0.1133], ["Ga", 0.0, 0.0, 0.1133], ["Ga", 0.1667, 0.3333, 0.1133], ["Ga", 0.3333, 0.6667, 0.1133], ["Ga", 0.3333, 0.1667, 0.1133], ["Ga", 0.5, 0.5, 0.1133], ["Ga", 0.6667, 0.8333, 0.1133], ["Ga", 0.5, 0.0, 0.1133], ["Ga", 0.6667, 0.3333, 0.1133], ["Ga", 0.8333, 0.6667, 0.1133], ["Ga", 0.8333, 0.1667, 0.1133], ["N", 0.1667, 0.6667, 0.1273], ["N", 0.3333, 1.0, 0.1273], ["N", 0.1667, 0.1667, 0.1273], ["N", 0.3333, 0.5, 0.1273], ["N", 0.5, 0.8333, 0.1273], ["N", 0.5, 0.3333, 0.1273], ["N", 0.6667, 0.6667, 0.1273], ["N", 0.8333, 1.0, 0.1273], ["N", 0.6667, 0.1667, 0.1273], ["N", 0.8333, 0.5, 0.1273], ["N", 0.0, 0.8333, 0.1273], ["N", 1.0, 0.3333, 0.1273], ["Ga", 0.1667, 0.6667, 0.17], ["Ga", 0.3333, 1.0, 0.17], ["Ga", 0.1667, 0.1667, 0.17], ["Ga", 0.3333, 0.5, 0.17], ["Ga", 0.5, 0.8333, 0.17], ["Ga", 0.5, 0.3333, 0.17], ["Ga", 0.6667, 0.6667, 0.17], ["Ga", 0.8333, 1.0, 0.17], ["Ga", 0.6667, 0.1667, 0.17], ["Ga", 0.8333, 0.5, 0.17], ["Ga", 0.0, 0.8333, 0.17], ["Ga", 1.0, 0.3333, 0.17], ["N", 0.0, 0.5, 0.184], ["N", 0.1667, 0.8333, 0.184], ["N", 0.0, 0.0, 0.184], ["N", 0.1667, 0.3333, 0.184], ["N", 0.3333, 0.6667, 0.184], ["N", 0.3333, 0.1667, 0.184], ["N", 0.5, 0.5, 0.184], ["N", 0.6667, 0.8333, 0.184], ["N", 0.5, 0.0, 0.184], ["N", 0.6667, 0.3333, 0.184], ["N", 0.8333, 0.6667, 0.184], ["N", 0.8333, 0.1667, 0.184], ["Ga", 0.0, 0.5, 0.2267], ["Ga", 0.1667, 0.8333, 0.2267], ["Ga", 0.0, 0.0, 0.2267], ["Ga", 0.1667, 0.3333, 0.2267], ["Ga", 0.3333, 0.6667, 0.2267], ["Ga", 0.3333, 0.1667, 0.2267], ["Ga", 0.5, 0.5, 0.2267], ["Ga", 0.6667, 0.8333, 0.2267], ["Ga", 0.5, 0.0, 0.2267], ["Ga", 0.6667, 0.3333, 0.2267], ["Ga", 0.8333, 0.6667, 0.2267], ["Ga", 0.8333, 0.1667, 0.2267], ["N", 0.1667, 0.6667, 0.2406], ["N", 0.3333, 1.0, 0.2406], ["N", 0.1667, 0.1667, 0.2406], ["N", 0.3333, 0.5, 0.2406], ["N", 0.5, 0.8333, 0.2406], ["N", 0.5, 0.3333, 0.2406], ["N", 0.6667, 0.6667, 0.2406], ["N", 0.8333, 1.0, 0.2406], ["N", 0.6667, 0.1667, 0.2406], ["N", 0.8333, 0.5, 0.2406], ["N", 0.0, 0.8333, 0.2406], ["N", 1.0, 0.3333, 0.2406], ["H", 0.3333, 1.0, 0.2629], ["H", 0.1667, 0.1667, 0.2629], ["H", 0.3333, 0.5, 0.2629], ["H", 0.5, 0.8333, 0.2629], ["H", 0.6667, 0.6667, 0.2629], ["H", 0.6667, 0.1667, 0.2629], ["H", 0.8333, 0.5, 0.2629], ["H", 0.0, 0.8333, 0.2629], ["H", 1.0, 0.3333, 0.2629], ["O", 0.4791, 0.4912, 0.6517], ["O", 0.4741, 0.1411, 0.6956], ["O", 0.3414, 0.9128, 0.8338], ["Ti", 0.0636, 0.142, 0.7749], ["O", 0.5786, 0.3542, 0.7998], ["Y", 0.5804, 0.7712, 0.8105], ["O", 0.829, 0.3305, 0.9175], ["O", 0.4307, 0.4572, 0.865], ["Ti", 0.6891, 0.1902, 0.94], ["O", 0.3664, 0.7281, 0.7904], ["O", 0.6863, 0.3274, 0.962], ["O", 0.9886, 0.5208, 0.9588], ["Ti", 0.8221, 0.4968, 0.9368], ["O", 0.1632, 0.375, 0.9631], ["Ti", 0.8271, 0.8306, 0.6707], ["O", 0.1218, 0.7141, 0.7578], ["Ti", 0.787, 0.1078, 0.8224], ["O", 0.4258, 0.6164, 0.911], ["Y", 0.0481, 0.4982, 0.8437], ["O", 0.8799, 0.4359, 0.7737], ["Y", 0.9944, 0.8393, 0.7292], ["O", 0.2407, 0.4956, 0.8339], ["O", 0.8198, 0.8225, 0.897], ["O", 0.6738, 0.3465, 0.6543], ["O", 0.2949, 0.0643, 0.903], ["O", 0.3255, 0.6535, 0.9591], ["O", 0.9395, 0.1174, 0.8925], ["Y", 0.3043, 0.4897, 0.6758], ["O", 0.3192, 0.1408, 0.6506], ["O", 0.7019, 0.823, 0.96], ["O", 0.6471, 0.9545, 0.8996], ["O", 0.46, 0.6618, 0.7079], ["O", 0.1874, 0.8346, 0.652], ["Y", 0.3946, 0.0228, 0.7355], ["Ti", 0.5438, 0.4507, 0.8294], ["Ti", 0.2602, 0.8049, 0.8018], ["O", 0.1499, 0.4764, 0.773], ["O", 0.7766, 0.6893, 0.7014], ["O", 0.8313, 0.6473, 0.7601], ["Ti", 0.3525, 0.5734, 0.8704], ["O", 0.582, 0.9826, 0.715], ["Y", 0.5038, 0.8377, 0.6789], ["O", 0.4673, 0.538, 0.8065], ["O", 0.3694, 0.2015, 0.7528], ["O", 0.4889, 0.0004, 0.6531], ["Y", 0.7137, 0.0263, 0.7528], ["Y", 0.0126, 0.1574, 0.6847], ["O", 0.8426, 0.697, 0.6483], ["Ti", 0.964, 0.6212, 0.7788], ["Y", 0.6147, 0.6439, 0.7349], ["Y", 0.6992, 0.1821, 0.687], ["O", 0.8262, 0.1571, 0.959], ["O", 0.0712, 0.6755, 0.8145], ["Ti", 0.1531, 0.6761, 0.6795], ["Ti", 0.7962, 0.962, 0.8813], ["O", 0.5567, 0.1474, 0.9095], ["O", 0.5997, 0.1559, 0.7605], ["Ti", 0.3465, 0.0129, 0.9348], ["Y", 0.156, 0.6655, 0.9272], ["O", 0.1175, 0.2383, 0.7406], ["Ti", 0.3088, 0.9988, 0.6736], ["Y", 0.9831, 0.3799, 0.7379], ["O", 0.0135, 0.0261, 0.9591], ["Y", 0.7938, 0.6269, 0.8766], ["Y", 0.8328, 0.5397, 0.6797], ["Y", 0.3043, 0.6535, 0.7423], ["O", 0.3263, 0.9606, 0.7803], ["O", 0.7997, 0.6179, 0.9631], ["O", 0.5391, 0.4242, 0.7221], ["O", 0.6754, 0.8303, 0.6532], ["O", 0.8349, 0.1587, 0.6554], ["O", 0.4665, 0.7464, 0.8561], ["O", 0.1409, 0.3208, 0.6514], ["O", 0.3108, 0.8162, 0.7022], ["O", 0.9787, 0.9862, 0.6518], ["Ti", 0.2744, 0.4546, 0.7961], ["O", 0.5246, 0.011, 0.9591], ["O", 0.6299, 0.0015, 0.7991], ["O", 0.203, 0.9825, 0.7054], ["O", 0.3544, 0.8522, 0.9148], ["O", 0.6766, 0.4586, 0.9083], ["O", 0.1806, 0.5654, 0.885], ["O", 0.8992, 0.9459, 0.7044], ["O", 0.0324, 0.9729, 0.768], ["O", 0.6469, 0.808, 0.7647], ["O", 0.8893, 0.2763, 0.8409], ["O", 0.5389, 0.3026, 0.8557], ["Y", 0.5037, 0.1218, 0.8069], ["O", 0.0265, 0.6871, 0.7011], ["Y", 0.4365, 0.3003, 0.8976], ["Y", 0.4603, 0.9413, 0.8733], ["O", 0.7923, 0.3817, 0.7139], ["O", 0.8662, 0.1808, 0.7171], ["O", 0.6284, 0.1056, 0.8458], ["O", 0.7801, 0.9539, 0.8402], ["O", 0.3768, 0.4945, 0.7546], ["Y", 0.8921, 0.8184, 0.9407], ["Ti", 0.3286, 0.3213, 0.7372], ["Ti", 0.3339, 0.4805, 0.9409], ["O", 0.2841, 0.3016, 0.6978], ["O", 0.899, 0.1411, 0.7863], ["O", 0.6933, 0.6192, 0.8355], ["O", 0.1839, 0.8546, 0.9563], ["O", 0.3169, 0.6702, 0.6526], ["O", 0.9475, 0.6605, 0.9156], ["Y", 0.5261, 0.8182, 0.9364], ["O", 0.2107, 0.2676, 0.7984], ["O", 0.8733, 0.5047, 0.861], ["Y", 0.663, 0.3725, 0.7544], ["O", 0.0104, 0.5409, 0.6535], ["Y", 0.7261, 0.2938, 0.8731], ["Y", 0.4792, 0.3246, 0.6773], ["Y", 0.0325, 0.2025, 0.934], ["O", 0.4708, 0.4825, 0.961], ["O", 0.1541, 0.5244, 0.7062], ["O", 0.2604, 0.3294, 0.9162], ["O", 0.3638, 0.1526, 0.9592]]}, "definitions": "The barrier for holes is the channel's valence edge less the insulator's, and that for electrons is the insulator's conduction edge less the channel's. By our own rule, the glass's valence edge passes over one filled level for every 20 anions, which in oxides usually puts it 0.2 to 0.7 eV under the highest, and with nitrogen can put it further. Its conduction edge passes over up to as many empty levels that are spread over fewer than ten atoms.", "run_times": ["r²SCAN and HSE06 on the channel's crystal (4 atoms): 11 s on 16 vCPUs (Intel Xeon).", "melt, quench and vibrations of the glass with PET-MAD, 6 runs (100 atoms): 2,021 to 2,573 s each on 4 vCPUs (AMD EPYC).", "r²SCAN relaxation of the glass in the DFT code, 6 runs (100 atoms): 117 to 569 s each on 16 vCPUs (AMD EPYC, Intel Xeon).", "levels of the glass in the DFT code, once with HSE06 and twice with dielectric-dependent PBE0, 6 runs (100 atoms): 233 to 410 s each on 16 vCPUs (AMD EPYC, Intel Xeon).", "melt and quench of the insulator on the channel with PET-MAD, 10 runs (285 atoms): 504 to 1,901 s each on 16 vCPUs (AMD EPYC, Intel Xeon).", "r²SCAN relaxation of the stack in the DFT code, 10 runs (375 atoms): 374 to 1,716 s each on 16 vCPUs (Intel Xeon)."]}